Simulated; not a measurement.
{"formula": "La2ScPd3Sn4", "space_group": "P-4m2", "property": "electric field gradients and quadrupole couplings", "method": {"name": "r²SCAN", "program": "our DFT code", "known_error": "In our tests on 74 crystals, 83 quadrupole couplings of various elements lay typically 10% from the measured ones, and within 25% four times in five, though small ones can be far off."}, "notes": ["The gradients are for atoms at rest. Vzz is the tensor's principal value of largest size. A coupling is the size of eQVzz/h, for the isotope's tabulated quadrupole moment Q (Stone, IAEA, INDC(NDS)-0833, 2021). A site's number counts its element's sites in the structure's order.", "Spin–orbit coupling is left out, which can move the gradients at and beside Sn. In our tests it moved some heavy elements' by next to nothing, and Bi's in Bi₂Se₃ by over half."], "caution": "Some of these results are doubtful; see the notes after them.", "structure": {"cell": {"a": 4.458, "c": 11.941}, "sites": [["La", "2g", 0, 0.5, 0.2612], ["Sc", "1a", 0, 0, 0], ["Pd", "1b", 0.5, 0.5, 0], ["Pd", "2g", 0, 0.5, 0.6285], ["Sn", "1c", 0.5, 0.5, 0.5], ["Sn", "1d", 0, 0, 0.5], ["Sn", "2g", 0, 0.5, 0.8508]], "relaxed_in": "r²SCAN", "starting_structure": "a calculated one from the Alexandria database"}, "values": {"sites": {"La": {"Vzz_1e21_V_per_m2": 7.04, "asymmetry": 0.49, "isotope": "139La", "quadrupole_coupling_size_MHz": 35.1, "highest_NQR_line_MHz": 7.33}, "Sc": {"Vzz_1e21_V_per_m2": -0.7, "asymmetry": 0.0, "Vzz_axis": "along c", "isotope": "45Sc", "quadrupole_coupling_size_MHz": 3.74, "highest_NQR_line_MHz": 0.802}, "Pd1": {"Vzz_1e21_V_per_m2": -0.62, "asymmetry": 0.0, "isotope": "105Pd", "quadrupole_coupling_size_MHz": 9.94, "highest_NQR_line_MHz": 2.98}, "Pd2": {"Vzz_1e21_V_per_m2": -3.76, "asymmetry": 0.08, "isotope": "105Pd", "quadrupole_coupling_size_MHz": 60.0, "highest_NQR_line_MHz": 18.0}, "Sn1": {"Vzz_1e21_V_per_m2": -14.6, "asymmetry": 0.0}, "Sn2": {"Vzz_1e21_V_per_m2": -16.0, "asymmetry": 0.0}, "Sn3": {"Vzz_1e21_V_per_m2": -12.7, "asymmetry": 1.0}}}, "ground_state": {"method": "r²SCAN", "program": "our DFT code", "energy_above_hull_meV_per_atom": 49, "magnetic_order": "none"}, "notes_on_the_results": {"notes": ["The gradient at Pd1 and Pd2 is what is left of large parts that cancel. In our repeats of gradients over 0.3 × 10²¹ V/m² that passed our other checks, our DFT code's and VASP's sizes differed by over a quarter at 3 of 36 sites of Pd and 12 of 55 of Pt.", "At La, Pd1, Pd2, Sn1, Sn2 and Sn3, a coarser mesh of k-points may change the gradient by up to a quarter, or by 0.04 × 10²¹ V/m² where it is small.", "Where the asymmetry is near 1, Vzz's sign and axis say little."]}, "run_times": {"this_property": ["Our DFT code, r²SCAN single point with electric field gradients, 2 runs (10 atoms): 20 s (784 k-points) and 29 s (1,620 k-points) on 16 vCPUs (AMD EPYC)."]}}